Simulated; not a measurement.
{"series": "Permittivity and gap: anatase TiO₂ with n times 2 Dy for Ti and 1 O vacancy, in the lowest arrangement found, stress-free", "what_changes": "the share", "about": "These values are gathered from the members' own records, and the series may have further members that aren't given here. A pair of members is compared in the methods that have both. The methods disagree on it if two put it in opposite orders, each by more than any stated margin, and it's otherwise too close to tell if one is within that margin. Signs are counted likewise. A percentage is null where the mean size is within the margin. Agreement between methods doesn't show that they're right.", "quantities": [{"quantity": "1000 over the mean static permittivity", "methods_and_checks": [{"for": ["n = 0"], "about": "DFT in VASP at 0 K, in small ordered cells, from structures that the learned potential PET-MAD proposed. Each functional has its own relaxations. A ferroelectric cell's permittivity is that of one frozen domain. So a dopant or strain that makes it more polar can lower it here, and yet raise it at room temperature, by bringing the Curie point nearer. No such permittivity has a check against measurements. Of the checks against measurements that bear on such cells, r²SCAN+rVV10 passed 1 and missed 2, as the members' records say."}, {"for": ["n = 1 in 16 formula units, Ti₁₄Dy₂O₃₁", "n = 1 in 12 formula units, Ti₁₀Dy₂O₂₃", "n = 1 in 8 formula units, Ti₆Dy₂O₁₅"], "about": "DFT in VASP at 0 K, in small ordered cells, from structures that the learned potential PET-MAD proposed. Each functional has its own relaxations. A ferroelectric cell's permittivity is that of one frozen domain. So a dopant or strain that makes it more polar can lower it here, and yet raise it at room temperature, by bringing the Curie point nearer. No such permittivity has a check against measurements. Of the checks against measurements that bear on such cells, r²SCAN+rVV10 passed 1 and missed 3, as the members' records say. It missed the check of changes with doping and alloying. A doped cell is one arrangement in one shape of cell, either of which can decide the sign of a change."}], "members": [{"member": "n = 0", "PBEsol": 19.3}, {"member": "n = 1 in 16 formula units, Ti₁₄Dy₂O₃₁", "note": "By formal charges, its ions' shifts give a polarisation in µC/cm² of 3.1 in r²SCAN+rVV10, 3.3 in PBEsol and 2.1 in the LDA. Its own record lists a doubt.", "PBEsol": 23.6}, {"member": "n = 1 in 12 formula units, Ti₁₀Dy₂O₂₃", "note": "The anatase cell ends in another form in the LDA than in r²SCAN+rVV10 and PBEsol, so their values are for different structures, in which some distances differ by about 1.7 Å or more, even at one volume. Its own record lists a doubt.", "PBEsol": 33.0}, {"member": "n = 1 in 8 formula units, Ti₆Dy₂O₁₅", "note": "The anatase cell is at the edge of what counts as that phase, since in r²SCAN+rVV10, PBEsol and the LDA its bonds or its shape have changed by more than the search itself allowed. Its own record lists a doubt.", "PBEsol": 32.8}]}, {"quantity": "the permittivity between fields of ±1 MV/cm along the most polarisable axis", "methods_and_checks": [{"for": ["n = 0"], "about": "DFT in VASP at 0 K, in small ordered cells, from structures that the learned potential PET-MAD proposed. Each functional has its own relaxations. Of the checks against measurements that bear on such cells, r²SCAN+rVV10 passed none and missed 1, as the members' records say."}, {"for": ["n = 1 in 16 formula units, Ti₁₄Dy₂O₃₁", "n = 1 in 12 formula units, Ti₁₀Dy₂O₂₃", "n = 1 in 8 formula units, Ti₆Dy₂O₁₅"], "about": "DFT in VASP at 0 K, in small ordered cells, from structures that the learned potential PET-MAD proposed. Each functional has its own relaxations. Of the checks against measurements that bear on such cells, r²SCAN+rVV10 passed none and missed 1, as the members' records say. A doped cell is one arrangement in one shape of cell, either of which can decide the sign of a change."}], "members": [{"member": "n = 0", "PBEsol": 62.6}, {"member": "n = 1 in 16 formula units, Ti₁₄Dy₂O₃₁", "note": "The field switches it in r²SCAN+rVV10 and PBEsol. Its own record lists a doubt.", "PBEsol": 77.8}, {"member": "n = 1 in 12 formula units, Ti₁₀Dy₂O₂₃", "note": "The anatase cell ends in another form in the LDA than in r²SCAN+rVV10 and PBEsol, so their values are for different structures, in which some distances differ by about 1.7 Å or more, even at one volume. Its own record lists a doubt.", "PBEsol": 33.1}, {"member": "n = 1 in 8 formula units, Ti₆Dy₂O₁₅", "note": "The anatase cell is at the edge of what counts as that phase, since in r²SCAN+rVV10, PBEsol and the LDA its bonds or its shape have changed by more than the search itself allowed. Its own record lists a doubt.", "PBEsol": 40.2}]}, {"quantity": "the gap, in eV"}]}